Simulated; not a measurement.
{"material": "amorphous Si₉₃Al₇ oxynitride with 91% N", "nominal_atomic_percent": {"Al": 2.98, "N": 52.29, "O": 5.17, "Si": 39.57}, "how_its_cells_were_made": "The learned potential PET-MAD-S 1.6 cooled 6 melts of about 101 atoms (starting temperature 3700 to 4200 K) at 82 to 93 K/ps, with its pressure corrected to DFT's, to 45% of their starting temperature, and then to 300 K in a few ps. VASP, in r²SCAN+rVV10 without spin, then relaxed each glass's atoms and volume at 0 K. Springs kept the hot anions from pairing. So fast a quench leaves more disorder than a real glass has, and the composition may really crystallise or unmix.", "cells": 6, "density": {"method": "The volume that VASP's r²SCAN+rVV10 gave after the learned potential's quench.", "known_error": "It was 4% from the measured density (root mean square) in 45 oxide glasses and dense films.", "g_per_cm3": 3.02}, "thermal_conductivity": {"method": "Calculated by the harmonic theory of Allen and Feldman, in r²SCAN+rVV10 without spin, by our plane-wave PAW DFT code. That relaxed each cell's atoms again at its volume, to 0.003 eV/Å, and found its force constants by perturbation theory, at 500 eV and Γ. They were interpolated to 4×4×4 wavevectors, with the long-ranged forces of the Born charges. A mode's diffusivity sums its couplings to the others by the heat flux, and we gave that sum's delta function a Gaussian's standard deviation of 1.8 to 1.9 meV, which is four spacings of the lower half of the modes. The modes have Bose–Einstein statistics, and the structure is frozen at every temperature. Anharmonicity, the long free paths of sound waves, any electrons' heat and a film's interfaces are left out.", "known_error": "It usually reads low, and it failed its check on films. For about 55 bulk oxide glasses at room temperature, it gave a median 0.8 of the measured value, and 0.65 to 1.1 for eight in ten. About a quarter of those were measured as diffusivities, which we multiplied by our own heat capacities. For 19 oxide and nitride films the median was 0.8 too, but that range was 0.5 to 1.6, and it predicted the changes between one laboratory's films no better than assuming none. In–Zn and In–Ga–Zn oxides read 0.45 to 0.75, and no oxide of Hf or Zr could be checked. Other temperatures are nearly unchecked, and the cold values can be much lower still, as Si₃N₄'s was at 100 K.", "numerical_tests": "In tests on three to fourteen oxide cells each, other k-points, a higher cutoff or HSE06 moved the value at 300 K by under 2%. Twice the atoms moved Al₂O₃'s by 2%, and SiO₂'s by −1 ± 8%. VASP's force constants, with our own sum, agreed within 3% in two cells.", "cautions": ["Some of these results are doubtful; see the notes after them."], "at_300_k_w_per_m_k": 1.48, "its_standard_error_over_the_cells": 0.02, "by_cell_at_300_k_w_per_m_k": {"1": 1.39, "2": 1.46, "3": 1.47, "4": 1.48, "5": 1.53, "6": 1.53}, "thermal_diffusivity_at_300_k_mm2_per_s": 0.71, "by_temperature_w_per_m_k": {"100 K": 0.52, "150 K": 0.86, "200 K": 1.13, "250 K": 1.33, "300 K": 1.48, "400 K": 1.68, "500 K": 1.8, "600 K": 1.88}, "notes_on_the_results": {"cautions": ["In every cell, halving or doubling the Gaussian changes the value at 100 K by 16 to 21%."]}}, "minimum_thermal_conductivity": {"method": "Cahill and Pohl's formula, for comparison, with the speeds of sound from Voigt's averages of VASP's r²SCAN+rVV10 elastic constants. For those a learned potential proposed how the ions follow a strain.", "known_error": "For about 75 oxides and nitrides, the value at 300 K was a median 1.0 times the measured one, and 0.7 to 1.6 for eight in ten. Such cells' Young's moduli average about a fifth under the measured ones, so the speeds are probably a tenth low.", "longitudinal_and_transverse_speeds_km_per_s": [9.98, 5.73], "at_300_k_w_per_m_k": 1.6, "at_high_temperature_w_per_m_k": 2.4}, "thermodynamics": {"method": "Our harmonic sums over the same r²SCAN+rVV10 modes of our DFT code, at constant volume.", "known_error": "They weren't checked against measurements. They leave out anharmonicity, expansion, the glass transition and the configurational entropy.", "heat_capacity_j_per_g_k": {"100 K": 0.16, "150 K": 0.312, "200 K": 0.455, "250 K": 0.581, "300 K": 0.689, "400 K": 0.85, "500 K": 0.957, "600 K": 1.03}, "vibrational_entropy_at_300_k_j_per_k_and_mole_of_atoms": 10.1, "zero_point_energy_mev_per_atom": 111.0}, "vibrations": {"method": "Our sums over the same harmonic r²SCAN+rVV10 modes and Allen–Feldman diffusivities of our DFT code, with the cells pooled. A participation ratio is 1 where all atoms share a mode's energy equally.", "known_error": "They weren't checked against measurements. In four cells of various glasses, VASP's wavenumbers agreed within about 5 cm⁻¹ (root mean square). So small a cell describes the lowest band poorly, and overstates a localised mode's participation ratio.", "columns": ["per cent of the modes", "their mean diffusivity in mm²/s", "per cent of the conductivity at 300 K", "their mean participation ratio at Γ", "per cent of the infrared intensity at Γ, by the Born charges of every cell"], "by_wavenumber_per_cm": {"0 to 100": [0.7, 3.486, 6.5, 0.1, 0.0], "100 to 200": [6.7, 1.144, 18.5, 0.47, 0.4], "200 to 300": [11.7, 0.863, 22.8, 0.49, 1.2], "300 to 400": [13.4, 0.786, 21.3, 0.5, 2.7], "400 to 500": [12.3, 0.632, 13.7, 0.48, 6.6], "500 to 600": [8.7, 0.549, 7.1, 0.47, 6.1], "600 to 700": [9.3, 0.4, 4.5, 0.39, 7.7], "700 to 800": [8.7, 0.239, 2.0, 0.28, 15.9], "800 to 900": [8.9, 0.222, 1.5, 0.24, 25.8], "900 to 1000": [8.2, 0.246, 1.2, 0.22, 18.0], "1000 to 1100": [6.2, 0.264, 0.7, 0.18, 9.8], "1100 to 1200": [4.2, 0.214, 0.3, 0.11, 4.7], "1200 to 1300": [0.9, 0.077, 0.0, 0.03, 0.9], "1400 to 1500": [0.1, 0.035, 0.0, 0.02, 0.2]}}, "dielectric_response": {"method": "Perturbation theory in r²SCAN+rVV10 by our DFT code, on a shifted 2×2×2 mesh, with the ions' part from the harmonic modes at Γ. One soft mode can dominate that part in a cell, so these are medians over every cell.", "known_error": "These weren't themselves checked against measurements. In 356 oxide cells both constants were a median 2% above those of a method in VASP, whose static constant erred by about 25% against measured oxides. That one was 1.6 to 1.8 times too high for five of nine films with much La or Zr, and only 0.4 to 0.6 of the four highest measured constants, those of Nb₂O₅, SrTa₂O₆, LaLuO₃ and a bismuth borate.", "electronic_dielectric_constant": 4.01, "static_dielectric_constant": 8.44, "mean_born_charges_e": {"Al": 2.88, "N": -2.44, "O": -2.08, "Si": 3.28}}, "run_times": ["r²SCAN+rVV10 relaxation, perturbation theory with a field and Allen–Feldman sums in our DFT code, 6 runs (99 to 101 atoms): 265 to 380 s each on 16 vCPUs (AMD EPYC)."]}